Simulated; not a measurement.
{"formula": "CaAu6In5", "space_group": "C2/m", "property": "orbital make-up of the electronic states", "method": {"name": "r²SCAN, with Löwdin's projections of the states", "program": "our DFT code", "known_error": "In our tests on 61 crystals, our DFT code and VASP agreed within 0.05 eV on a centre and 1 point on a share nine times in ten, but another choice of orbitals often changes a share by 10 to 60% of itself, and typically moves a centre by 0.1 eV, or by 0.3 for an early metal's d and 0.7 for a metal's p."}, "notes": ["Our DFT code projects the states on free atoms' orbitals, made orthogonal by Löwdin's method, and our own script averages over energy, so counts and shares are approximate.", "A shell's centre is the mean energy of the middle 80% of its filled states, over all its element's atoms, and its marks are the means around their 10% and 90% points. Its count includes its share of the bonds, so a formally empty shell has one too.", "Energies are from the Fermi level, and states are counted down to −12 eV, or −17 for In 5s and In 5p. A shell may have gaps between its marks, so its centre is a mean and needn't be a level. Weight in a distant band can pull a mark far out, and the centre too.", "Densities of states are of both spins, and are converged to about 5%, except beside narrow peaks and in dips. Those at the Fermi level are averaged over about 0.1 eV, so beside a steep edge they take in its tail.", "The rest of the states lies in shells that aren't named, such as most elements' outer s, or in no orbital, as between the atoms. Most metals' empty p shells aren't projected on, so their neighbours' counts and shares take in part of that weight.", "The empty d shell of Ca is projected on for the shares, and not for the counts.", "The d shell of Ca is wide enough to take in part of the neighbours' states, so its weight at the Fermi level can be too high.", "These states are calculated without spin–orbit coupling, which would split Au 5d and In 5p."], "values": {"filled_shells": {"Au 5d": {"electrons_per_atom": 9.7, "centre_eV": -4.73, "lower_mark_eV": -5.8, "upper_mark_eV": -3.7}, "In 5s": {"electrons_per_atom": 1.4, "centre_eV": -5.4, "lower_mark_eV": -8.5, "upper_mark_eV": -1.0}, "In 5p": {"electrons_per_atom": 2.1, "centre_eV": -3.57, "lower_mark_eV": -7.2, "upper_mark_eV": -0.5}}, "states_at_the_fermi_level_per_eV_per_atom": 0.38, "mean_states_per_eV_per_atom_in_ranges_from_the_fermi_level": {"−1.5 to 0 eV": 0.34, "−0.3 to 0 eV": 0.37, "0 to 0.3 eV": 0.36, "0 to 1.5 eV": 0.34}, "shares_at_the_fermi_level_percent": {"In 5p": 51, "In 5s": 13, "Au 5d": 9, "Ca 3d": 7, "the rest": 19}, "states_at_the_fermi_level_per_eV_per_atom_of_its_element": {"Ca 3d": 0.33, "Au 5d": 0.073, "In 5s": 0.12, "In 5p": 0.47}}, "structure": {"cell": {"a": 17.457, "b": 4.257, "c": 7.595, "beta": 107.92}, "sites": [["Ca", "2a", 0, 0, 0], ["Au", "4i", 0.1599, 0, 0.516], ["Au", "4i", 0.1919, 0, 0.0224], ["Au", "4i", 0.4667, 0, 0.7035], ["In", "2c", 0, 0, 0.5], ["In", "4i", 0.3156, 0, 0.7388], ["In", "4i", 0.3648, 0, 0.2341]], "relaxed_in": "r²SCAN", "starting_structure": "a calculated one from the Alexandria database"}, "ground_state": {"method": "r²SCAN", "program": "our DFT code", "energy_above_hull_meV_per_atom": 81, "magnetic_order": "none"}, "notes_on_the_results": {"notes": ["Within 1.5 eV of the Fermi level the density of states, per eV and atom and averaged over about 0.1 eV, is highest (0.38) at the Fermi level. Within 1.5 eV of the Fermi level it is lowest (0.30) at −0.65 eV.", "The remaining notes are on the crystal's structure and ground state.", "The crystal's relaxation began in space group P-1 with 12 atoms in the primitive cell, and ended within 0.03 Å of the higher symmetry of space group C2/m."]}, "run_times": {"this_property": ["Our DFT code, r²SCAN single point with density of states, 2 runs (12 atoms, 225 k-points, 1,152-point k-mesh for the density of states): 3.7 to 3.8 min each on 16 vCPUs (Intel Xeon).", "Of these, the runs added for the analysis of the shells (methods run: r²SCAN) used 60 vCPU-minutes.", "Of these, the runs added for the analysis of the Fermi level (methods run: r²SCAN) used 59 vCPU-minutes.", "A calculation may also rest on runs that weren't added for it."]}}